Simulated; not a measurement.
{"formula": "NiZr6N4", "space_group": "Cmcm", "property": "optical response and colour of a metal", "method": {"name": "r²SCAN", "program": "dft", "known_error": "In our tests on 21 metals, its reflectance near 633 nm missed the measured one by 4 percentage points in the median, but by 19 to 28 in copper, TiN and AuAl₂, and in an earlier test by 38 in VN."}, "notes": ["The spectrum is that of independent particles, without local fields or spin–orbit coupling. The free electrons' damping isn't calculated, but taken as 0.1 eV. The transitions between bands are smeared by 0.1 eV, and their lifetimes, which would smooth peaks and dips, are left out.", "A reflectance is a flat surface's at normal incidence, and the colour is that of its mirror reflection in daylight. They and ε are means over polarisations. The film is free-standing and has that mean ε, and the sunlight is AM1.5G. The sphere is far smaller than the wavelength, and a value for a range is a mean over photon energy.", "The lowest plasmon is taken as the first energy at which ε₁ rises through zero with an ε₂ under 2, or under 5 if that zero is sharp. The strongest peak of energy loss can lie far higher. Over 8 eV ε₁ often grazes zero, so the plasmon can be many eV wide, and another zero could have counted. Its energy hasn't been tested against measurement."], "values": {"unscreened_plasma_energy_of_free_electrons_eV": 3.21, "least_unscreened_plasma_energy_over_polarisations_eV": 2.47, "polarisation_of_plasmon_and_onset": "along a", "lowest_plasmon_eV": 15.79, "interband_onset_eV": null, "reflectance_percent": {"450 nm": 46, "550 nm": 56, "633 nm": 60, "650 nm": 60}, "permittivity_at_633_nm": {"ε1": -5.6, "ε2": 18}, "interband_ε2": {"0.5 eV": 80, "0.75 eV": 46, "1 eV": 38, "1.25 eV": 30, "1.5 eV": 25, "2 eV": 17, "3 eV": 8.4, "5 eV": 7.2}, "plasmonic_quality_−ε1/ε2_at_633_nm": 0.32, "colour_CIELAB": {"L*": 79, "a*": 0, "b*": 9, "C*": 9}, "sunlight_absorbed_by_an_opaque_piece_percent": 40, "daylight_through_a_10_nm_film_percent": 30, "width_of_hyperbolic_range_eV": 0.0, "absorption_of_a_small_sphere_in_water_um2_per_um3": {"400 to 700 nm": 23, "700 to 1350 nm": 4.8}, "mean_interband_ε2_from_800_to_2500_nm": 40}, "structure": {"cell": {"a": 3.278, "b": 10.959, "c": 17.076}, "sites": [["Ni", "4c", 0, 0.1577, 0.25], ["Zr", "4a", 0, 0, 0], ["Zr", "4c", 0, 0.8391, 0.25], ["Zr", "8f", 0, 0.2751, 0.0797], ["Zr", "8f", 0, 0.4602, 0.6545], ["N", "8f", 0, 0.0941, 0.6211], ["N", "8f", 0, 0.3634, 0.5397]], "relaxed_in": "r²SCAN", "starting_structure": "a calculated one from the Alexandria database"}, "ground_state": {"method": "r²SCAN", "program": "dft", "energy_above_hull_meV_per_atom": 0, "magnetic_order": "none"}, "notes_on_the_results": {"notes": ["The free electrons' plasma energy is 3.21 eV (3.7 along a, 3.3 along b and 2.5 along c). The plasmon is given for light polarised along a, where the crystal conducts best. That polarisation's ε₁ first rises through zero at 3.31 eV, but with an ε₂ of 6.1 that is too damped to count as a plasmon. The lowest zero that is sharp, or has little loss, is the plasmon at 15.79 eV.", "For light polarised along a, the ε₂ of the transitions between bands is already over 1 at 0.3 eV, the lowest energy that is looked at, so no onset is given. A clear window, in which it stays under 1 just above the plasmon, is looked for only where the plasmon lies under 5 eV.", "At 633 nm, depending on the polarisation, it reflects 61% along a, 58% along b and 60% along c, a contrast of 2 points by the unrounded values.", "The absorption of a small sphere of it in water has no strong, clear peak between 0.5 and 5 eV. The sphere's plasmon needs ε₁ near −3.5 and a small ε₂.", "From 0.33 eV to 1.80 eV, ε₁ is negative for one polarisation and positive for another, and that is the widest of several such stretches. But to count as hyperbolic it has to be larger in size than ε₂ in both, and no such range is 0.05 eV wide. Within that stretch it comes nearest at 0.96 eV, where ε is −23 + 43i along a, −8.8 + 39i along b and 13 + 36i along c."]}, "run_times": {"this_property": ["r²SCAN single point with independent-particle optics (22 atoms, 216 k-points, 108-point k-mesh for the optics, 277 bands, k·p interpolation between the k-points): 2.2 min on 16 vCPUs (Intel Xeon)."]}}